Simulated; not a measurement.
{"formula": "CoFe2O4", "space_group": "Imma", "property": "relaxed structure and ground state", "method": {"name": "BLYP", "program": "dft", "in_general": "The crystal is relaxed with density functional theory in a plane-wave PAW code, using BLYP, a GGA functional, with spin. DFT starts from a learned potential's guess (PET-MAD or PET-OMat) where that lies near the starting structure, and from the starting structure too where the guess goes far. A few collinear magnetic orders are tried wherever a moment survives, and the relaxation keeps the starting symmetry unless such an order lowers it. All this is at 0 K, for perfectly ordered crystals, without zero-point energy, spin–orbit coupling, a Hubbard U or long-range dispersion forces.", "caveats": ["The ground state's runs didn't search the filling of the open d or f shell, so a state of lower energy, perhaps with a gap, may have been missed.", "The real crystal is a cubic spinel that is mostly inverse, with Co and Fe mixed on the octahedral sites. This is an ordered model of the wholly inverse one, in Imma, whose a and b axes lie at 45° to the cube's."]}, "structure": {"cell": {"a": 5.891, "b": 6.023, "c": 8.334}, "sites": [["Co", "4a", 0, 0, 0], ["Fe", "4c", 0.25, 0.25, 0.25], ["Fe", "4e", 0, 0.25, 0.6295], ["O", "8h", 0, 0.0102, 0.2415], ["O", "8i", 0.2319, 0.25, 0.0044]], "relaxed_in": "BLYP", "starting_structure": "a guess, made by putting its elements into the structure of NiFe2O4 from the Materials Project", "before_relaxation": {"space_group": "Imma", "cell": {"a": 5.936, "b": 5.939, "c": 8.341}, "sites": [["Co", "4a", 0, 0, 0], ["Fe", "4c", 0.25, 0.25, 0.25], ["Fe", "4e", 0, 0.25, 0.6225], ["O", "8h", 0, 0.0135, 0.2477], ["O", "8i", 0.2404, 0.25, 0.0084]]}}, "values": {"volume_Å3_per_atom": 10.56, "density_g_per_cm3": 5.27, "formation_energy_eV_per_atom": -1.287, "band_gap_eV": 0.0, "magnetic_order": "ferrimagnetic", "net_spin_moment_μB_per_formula_unit": 1.0, "largest_atomic_spin_moment_μB": 3.37}, "notes_on_the_results": {"notes": ["Relaxed CoFe₂O₄: space group Imma, 14 atoms in the primitive cell, 10.56 Å³ per atom, 5.27 g/cm³", "Neighbours: Co has 6 O (2 at 2.01 and 4 at 2.03 Å) [CoO₆ octahedron, angles 84 to 96°]. Fe1 has 6 O (2 at 2.05 and 4 at 2.06 Å) [FeO₆ octahedron, angles 86 to 94°]. Fe2 has 4 O (2 at 1.90 and 2 at 1.93 Å) [FeO₄ tetrahedron]. O1 has 3 Fe (1 at 1.90 and 2 at 2.06 Å) and 1 Co at 2.01 Å. O2 has 2 Fe at 1.93 and 2.05 Å and 2 Co at 2.03 Å. The shortest Fe–Fe distance is 2.95 Å, Co–Fe 2.96 Å and Co–Co 3.01 Å.", "Formation energy: −1.287 eV per atom, from ferromagnetic hcp Co (space group P6_3/mmc), ferromagnetic bcc Fe (space group Im-3m) and O₂ molecules.", "Magnetism: undecided, since the runs disagree on how the lowest states rank. One has a net moment of 0.4 μB per formula unit, and the results here are for another, which is ferrimagnetic, with a net moment of 1.00 μB per formula unit (μ₀M = 0.158 T). Spins are parallel out to 2.96 Å, and opposed in all of the Co–Fe2 pairs at 3.44 Å and in all at 3.48 Å. That leaves out the Co atoms with smaller moments. The moments within atomic spheres, whose radii are about 0.4 of each atom's shortest bond and so grow with it, are Co 2.09 and −0.19; Fe1 3.37; Fe2 −3.19; O1 0.02 μB.", "This is the lowest state found from 34 collinear starts. On one structure close to the final one, rougher runs with fewer k-points give the states these energies in meV per magnetic atom, by the share of pairs that are opposed: none of Fe1–Fe1 at 2.95 Å, none of Co–Fe1 at 2.96 Å, all of Co–Fe2 at 3.44 Å and all of Fe1–Fe2 at 3.50 Å (0.4 μB on Co), −278; this order (none of Fe1–Fe1 at 2.95 Å, half of Co–Fe1 at 2.96 Å, half of Co–Fe2 at 3.44 Å and all of Fe1–Fe2 at 3.50 Å), −270; none of Fe1–Fe1 at 2.95 Å, none of Co–Fe1 at 2.96 Å, all of Co–Fe2 at 3.44 Å and all of Fe1–Fe2 at 3.50 Å (2.3 μB on Co), −250; all of Fe1–Fe1 at 2.95 Å, half of Co–Fe1 at 2.96 Å, half of Co–Fe2 at 3.44 Å and half of Fe1–Fe2 at 3.50 Å (0.4 μB on Co), −121; parallel (no moment on Co), 0; Co opposed to Fe (none of Fe1–Fe1 at 2.95 Å, all of Co–Fe1 at 2.96 Å, all of Co–Fe2 at 3.44 Å and none of Fe1–Fe2 at 3.50 Å) (2.0 μB on Co), +20. With each relaxed and with the full k-points, this state lies 93 meV per magnetic atom below parallel spins. The order that is lowest in the list ends 0.3 meV per magnetic atom above this one. The list leaves out further states, from −180 up. The atoms that count as magnetic here are half of the Co and all of the Fe.", "This order strains the crystal by up to 1.3% and shifts atoms by up to 0.07 Å, which is averaged out in the structure above. Before that averaging, half of Co has 6 O (2 at 2.04 and 4 at 2.09 Å) and half has 6 O (4 at 1.98 and 2 at 1.99 Å); Fe2 has 4 O (1 at 1.86, 2 at 1.93 and 1 at 1.94 Å).", "Band gap (BLYP): none, so it is a metal. The density of states at the Fermi level, averaged over about 0.1 eV, is 0.41 per eV per atom. Its spin polarisation is 97%, in favour of the minority spin. It is a half-metal: the majority spin has a gap of 0.23 eV, with the Fermi level 0.13 eV above the gap's lower edge."]}, "run_times": {"this_calculation": ["The learned potential PET-OMat, first guess at the structure, which DFT may not use (14 atoms): 10 s on 4 vCPUs (Intel Xeon).", "BLYP single point, 55 runs: from 5 s (14 atoms, 5×5×5 k-mesh, light settings) to 57 s (14 atoms, 5×5×5 k-mesh, spin-polarised, light settings) on 4 vCPUs, summing to 17 min.", "BLYP single point, 11 runs (14 atoms, spin-polarised): from 7 s to 34 s (both of those: 576 k-points) on 16 vCPUs, summing to 2.5 min.", "BLYP relaxation, 10 runs (14 atoms, spin-polarised): from 9 s (6×6×6 k-mesh, 7 steps) to 62 s (5×5×5 k-mesh, 9 steps) on 16 vCPUs, summing to 3.5 min.", "BLYP single point, 8 runs (14 atoms, spin-polarised, light settings): from 16 s (5×5×5 k-mesh) to 4.6 min (128 k-points) on 4 vCPUs, summing to 17 min.", "BLYP single point, 2 runs (14 atoms, 5×5×5 k-mesh, spin-polarised, light settings): 1.7 to 2.8 min each on 16 vCPUs (AMD EPYC).", "BLYP single point, with its SCF unconverged (14 atoms, 5×5×5 k-mesh, spin-polarised, light settings): 1.7 min on 4 vCPUs (AMD EPYC).", "BLYP single point with band energies, 2 runs (14 atoms, 576 k-points, spin-polarised): 13 s (bands at 26 k-points) and 23 s (bands at 400 k-points) on 16 vCPUs (AMD EPYC).", "Together these used 5.3 vCPU-hours."]}}